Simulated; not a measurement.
{"formula": "Rb2NaFeF6", "space_group": "Fm-3m", "property": "orbital make-up of the electronic states", "method": {"name": "r²SCAN+U (U = 2.5 eV on Fe), with Löwdin's projections of the states", "program": "our DFT code", "known_error": "In our tests on eleven compounds of Cr to Ni, VASP's U, which acts on other orbitals than our DFT code's, gave the d states 1 to 9 points more of the valence edge, in one made the lowest empty state another band's, and moved the d states' centre up by up to 0.4 eV and the anion's p down by up to 0.6 in the five where those were compared, while another choice of orbitals often changes a share by 10 to 60% of itself."}, "notes": ["Our DFT code projects the states on free atoms' orbitals, made orthogonal by Löwdin's method, and our own script averages over energy, so counts and shares are approximate.", "A shell's centre is the mean energy of the middle 80% of its filled states, over all its element's atoms, and its marks are the means around their 10% and 90% points. Its count includes its share of the bonds, so a formally empty shell has one too.", "What a shell has below the lowest energy that is counted, as in the 2s bands of N, O and F, is left out, so its count can be short.", "Energies are from the valence-band top, and states are counted down to −12 eV, or −17 for Rb 4p. A shell may have gaps between its marks, so its centre is a mean and needn't be a level. Weight in a distant band can pull a mark far out, and the centre too.", "The U lowers the filled states of the shell that it acts on and raises the empty ones, so these figures depend on its size.", "The shares of the highest filled and the lowest empty state are means over any states that are degenerate with them. Those within 0.3 eV can differ, since a flatter band nearby can outweigh that state.", "The rest of the states lies in shells that aren't named, such as most elements' outer s, or in no orbital, as between the atoms. Most metals' empty p shells aren't projected on, so their neighbours' counts and shares take in part of that weight.", "These states are calculated without spin–orbit coupling, which would split Rb 4p.", "The remaining notes are on the crystal's structure and ground state.", "In our tests on five chlorides and bromides, the gap in r²SCAN with a U was up to 1.5 eV too narrow. We have tested no fluoride, whose gap may be several eV too narrow.", "r²SCAN+U can choose the wrong magnetic order, or give one to a crystal that really has none."], "structure": {"cell": {"a": 8.444}, "sites": [["Rb", "8c", 0.25, 0.25, 0.25], ["Na", "4a", 0, 0, 0], ["Fe", "4b", 0.5, 0.5, 0.5], ["F", "24e", 0.2694, 0, 0]], "relaxed_in": "r²SCAN+U (U = 2.5 eV on Fe)", "starting_structure": "a measured one from the Crystallography Open Database"}, "values": {"filled_shells": {"Rb 4p": {"electrons_per_atom": 6.0, "centre_eV": -7.39, "lower_mark_eV": -7.5, "upper_mark_eV": -7.1}, "Fe 3d": {"electrons_per_atom": 5.5, "centre_eV": -4.92, "lower_mark_eV": -6.0, "upper_mark_eV": -1.0}, "F 2p": {"electrons_per_atom": 5.8, "centre_eV": -1.85, "lower_mark_eV": -3.5, "upper_mark_eV": -0.9}}, "shares_within_0.3_eV_of_the_valence_band_top_percent": {"F 2p": 73, "Fe 3d": 25, "the rest": 2}, "shares_within_0.3_eV_of_the_conduction_band_bottom_percent": {"Fe 3d": 92, "F 2p": 8, "the rest": 1}, "shares_of_the_highest_filled_state_percent": {"F 2p": 74, "Fe 3d": 25, "the rest": 1}, "shares_of_the_lowest_empty_state_percent": {"Fe 3d": 92, "F 2p": 7, "the rest": 1}}, "ground_state": {"method": "r²SCAN+U", "program": "our DFT code", "energy_above_hull_meV_per_atom": 0, "magnetic_order": "antiferromagnetic"}, "notes_on_the_results": {"notes": ["The highest energy at which Rb 4p holds most of the states is −7.14 eV, and the next band begins 1.10 eV above that."]}, "run_times": {"this_property": ["Our DFT code, r²SCAN+U single point with density of states (20 atoms, 75 k-points, 700-point k-mesh for the density of states, spin-polarised): 35 s on 16 vCPUs (AMD EPYC)."]}}